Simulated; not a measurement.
{"fragment": "H", "formula": "H", "covered_by": "Cl*, 14 in the cell, or 9.1 a nm²", "face": "NbSi₂(10-12)", "about": "Part of a network of reactions for the thermal atomic layer deposition of NbSi2 on itself. The slab was cut from the crystal at rev-vdW-DF2's lattice (a = 4.810, c = 6.607 Å), and is 7.6 Å thick, with its lowest 52% of atoms held and Si outermost. In rev-vdW-DF2 it had the lowest surface energy, by only 1 to 3%, of 24 endings of 6 low-index faces that aren't polar, each in its smallest cell, at chemical potentials midway between those of the film's equilibria with its two neighbouring solids. In rev-vdW-DF2's tests of this slab with Cl, CO and an adatom, a finer k-mesh than the energies' moved an energy of adsorption by up to 0.006 eV (0.5%), a wider cell (where the site was the same) by 0.01 eV (1.0%), and more held layers by 0.03 eV (2.5%), where the percentages are of those energies' mean size.", "method": "Plane-wave PAW DFT in our DFT code. rev-vdW-DF2 made the structures and vibrations, from starts that learned potentials proposed, and r²SCAN+rVV10, optB88-vdW and RPBE are single points on those structures. optB88-vdW is close kin to rev-vdW-DF2, so their agreement shows little. RPBE has no dispersion, so it binds large fragments too weakly, to the slab and to each other. A star marks what is adsorbed. Energies are electronic, with no zero-point energy unless they say so. PET-MAD ran with D3 dispersion. The slab is Nb27Si60, with its lowest 45 atoms held, in a cell of 1.53 nm² by 22.5 Å, with a dipole correction. Its k-mesh is 2×2 shifted for structures and 3×3 shifted for energies, which are extrapolated from a Gaussian smearing of 0.2 eV. Each energy had a search for lower electronic states. rev-vdW-DF2's also tested for a magnet, and the other methods have spin only where it found one. In a bond or a structure the slab's atoms are marked (s) and the layer's (l), and z is from the slab's highest atom under the layer alone. Atoms count as bonded within 1.22 times the sum of their covalent radii plus 0.1 Å, and hollows of different stacking aren't told apart. Wavenumbers are with the slab held still, so by the reduced mass the stretch of a bond to one of its atoms is too low, by up to about half where that atom is much the lighter. The layer is held still too, so the stretch of a heavy atom's bond to one of its light atoms can be several times too low. The layer's copies are spectators, and whatever the equation names is added to them. Every structure has that same count, which stay whole on the slab but are arranged anew, and its energy is taken against the layer alone, as its own search arranged it, which needn't be the lowest way. What is added can squeeze the spectators into the rest of a small cell, which can cost more than on a wide face at this coverage. Only a metal atom that is added, bare or in a complex, may bond to spectators, and not if one of its ligands is their like. Any other bond to one counts as another species, and so as another step. Whether such a layer would form, or last at a process's temperature, isn't tested here.", "the_layer_alone_in_rev-vdW-DF2": {"copies_by_their_bonds": {"Cl to 1 Nb and 1 Si": 9, "Cl to 1 Si": 4, "Cl to 2 Nb": 1}, "it_rebuilds_the_face": "It moves atoms of the slab by up to about 1.6 Å."}, "known_errors": ["Against 9 binding energies of H, O and small molecules on Ru, Rh and Ir, derived from measurements, the mean absolute error was 0.33 eV (29% of the mean size) in rev-vdW-DF2, 0.49 (43%) in r²SCAN+rVV10, 0.33 (29%) in optB88-vdW and 0.29 (25%) in RPBE. In rev-vdW-DF2, all of them were too strong. RPBE's error is mostly that of NH₃ and two alkanes, which it binds too weakly or not at all. In rev-vdW-DF2, 7 differences between them of over 0.2 eV (0.61 on average) were 25% off, and 100% had the right sign. So rev-vdW-DF2 missed our pass mark (0.2 eV and 25%, with differences under 50% off and 85% right in sign). Trends between faces are barely tested. No measured case had a halogen, a precursor or a large ligand, or was on Mo or a compound.", "That check is of clean faces. Among spectators only two values were checked, water's binding among O on Ru and CO's barrier to burning among O on Rh (with 0.44 of a layer, against the measured 0.5), and the mean absolute error was 0.18 eV (20% of the mean size) in rev-vdW-DF2, 0.33 (37%) in r²SCAN+rVV10, 0.18 (21%) in optB88-vdW and 0.27 (30%) in RPBE. These are too few for a pass.", "A lower arrangement may exist. A fragment that is no step's reactant has seldom had such a start.", "Of 161 random states and tops on covered faces, a search twice as long from another seed found one lower by over 0.1 eV for 29 (18%), by 1.12 eV at most, and only a higher one for 25. It found one for 1 of the 2 that had none.", "In 14 random cases with no spin in the narrower cells, VASP's r²SCAN+rVV10 gave the saddles' heights over their two ends within 0.008 eV of this program's on average (1.0% of their mean size), and 0.04 eV at worst."], "search": "The learned potential PET-MAD relaxed 118 starts, and then 64 changes to the lowest. Some were set aside, as a spectator rose out of contact with the slab (4 starts); one of the slab's atoms left its site (3 starts); it bonded to a spectator (1 start). Another learned potential relaxed the lowest again. DFT relaxed 3 of the proposed structures.", "reaction": "0.5 H2(g) → H*", "its_energy_eV": {"covered": {"rev-vdW-DF2": -0.21, "r²SCAN+rVV10": -0.28, "optB88-vdW": -0.17, "RPBE": -0.08, "range": "0.20 eV, 108% of their mean size (0.11 eV without RPBE)", "signs": "agree"}, "clean": {"rev-vdW-DF2": -0.45, "r²SCAN+rVV10": -0.54, "optB88-vdW": -0.42, "RPBE": -0.32}}, "rise_from_the_clean_face_eV": {"rev-vdW-DF2": 0.24, "r²SCAN+rVV10": 0.26, "optB88-vdW": 0.25, "RPBE": 0.23, "range": "0.03 eV, 12% of their mean size (0.02 eV without RPBE)", "signs": "agree"}, "in_rev-vdW-DF2": {"bonded": "H to 1 Nb and 1 Si", "bonded_on_the_clean_face": "H to 1 Nb and 1 Si", "bonds_to_the_slab_Å": {"H1–Si(s)": [1.76], "H1–Nb(s)": [1.88]}, "bader_charge_e": -0.45, "work_function_eV": {"the_layer_alone": 5.56, "with_it": 5.51}, "wavenumbers_cm-1": "525 931 1502", "to_the_nearest_spectators_Å": ["H1–Cl(l) 2.75", "H1–Cl(l) 2.84", "H1–Cl(l) 3.36"], "structure_Å": "H1 0.00 0.00 0.01; Nb(s) -1.06 -0.69 -1.38; Si(s) -0.16 1.60 -0.72; Cl(l) 1.00 2.40 0.89; Cl(l) -2.45 -1.15 0.86; Cl(l) 0.28 -2.91 1.66"}, "notes_on_the_results": {"doubts": ["H*, with the layer, moves an atom of the slab by about 1.73 Å, so it doesn't simply lie on the face as that was cut."]}, "run_times": ["a search for a fragment's layers with the learned potential PET-MAD (107 atoms): 3,596 s on 16 vCPUs (AMD EPYC).", "anneals by molecular dynamics, and relaxations with a learned potential, and not DFT (101 atoms): 86 s on one shared H100.", "relaxations with a learned potential, and not DFT, 2 runs (101 to 102 atoms): 1 to 2 s each on one shared H100.", "rev-vdW-DF2 relaxation of a slab in our DFT code, 8 runs (101 to 102 atoms): 80 to 322 s each on 16 vCPUs (AMD EPYC, Intel Xeon).", "rev-vdW-DF2 single point on a slab in our DFT code, with a search for lower electronic states, 5 runs (101 to 102 atoms): 39 to 416 s each on 16 vCPUs (AMD EPYC, Intel Xeon).", "a search for a fragment's poses with the learned potential PET-MAD (88 atoms): 64 s on 16 vCPUs (AMD EPYC).", "a search for a fragment's poses among spectators with the learned potential PET-MAD (102 atoms): 539 s on 16 vCPUs (AMD EPYC).", "r²SCAN+rVV10 single point on a slab in our DFT code, with a search for lower electronic states, 3 runs (101 to 102 atoms): 160 to 367 s each on 16 vCPUs (AMD EPYC, Intel Xeon).", "optB88-vdW single point on a slab in our DFT code, with a search for lower electronic states, 3 runs (101 to 102 atoms): 52 to 55 s each on 16 vCPUs (AMD EPYC).", "RPBE single point on a slab in our DFT code, with a search for lower electronic states, 3 runs (101 to 102 atoms): 56 to 102 s each on 16 vCPUs (AMD EPYC, Intel Xeon).", "rev-vdW-DF2 force constants of an adsorbate by finite differences in our DFT code (102 atoms): 97 s on 16 vCPUs (AMD EPYC)."]}